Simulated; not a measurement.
{"formula": "BaZn2Si2O7", "space_group": "Cmcm", "property": "point defect", "of": {"defect": "Al on Zn's site"}, "method": {"name": "r²SCAN supercell at one k-point, searched from several starting structures in PBEsol, corrected for its size, and set against HSE06's band edges", "program": "VASP 6.6.1, with our DFT code for the band edges and the permittivity, and pydefect 0.10.1 for the correction", "known_error": "Twenty donors' levels were 0.15 eV from measured ones on average, but the seven deeper than 0.1 eV were 0.4 off and the worst 1.4; formation energies were 0.5 eV off for Schottky and Frenkel pairs, nearly all in halides, and a like calculation of neutral oxygen vacancies was 0.8 eV off."}, "notes": ["Charges from +1 to −1 were calculated, in a supercell of 72 atoms whose images lie 10.1 Å apart. There, at one mean-value k-point, away from Γ, VASP relaxed nine defect structures with PBEsol, and then, with r²SCAN, the best at each charge that the defect held. A relaxation stops, often at its first step in the second functional, once it is predicted to gain under 4 meV more in the first or 8 meV in the second, and that gain is counted. One that runs out of steps may have up to 50 meV left. The size correction (after Kumagai and Oba) uses a static permittivity of 8.1 to 10.4 by axis.", "The remaining notes are on the crystal's structure and ground state.", "The gap in r²SCAN is typically 20 to 30% too narrow, by our tests."], "caution": "Some of these results are doubtful; see the notes after them.", "values": {"host_band_gap_eV": 5.27, "stable_charges": [1, 0], "further_charges_may_be_stable": true, "transition_levels": [{"charges": "+1/0", "above_valence_band_eV": null, "below_conduction_band_eV": null}], "formation_energy_with_fermi_level_at_valence_band_top_eV": {"+1": -3.05, "0": null, "-1": 7.43}, "formation_energy_with_fermi_level_in_mid_gap_eV": -0.42, "growth_for_these_energies": {"favours_the_defect": "most", "chemical_potentials_from_elements_at_0_K_eV": {"Al": -3.52, "Zn": 0.0}, "in_equilibrium_with": ["elemental Zn", "solid BaSi₂O₅ from the Materials Project", "solid BaAl₂Si₂O₈ from the Materials Project"]}, "unpaired_electrons": {"+1": 0, "0": 1}}, "structure": {"cell": {"a": 12.96, "b": 7.838, "c": 6.625}, "sites": [["Ba", "4c", 0, 0.2335, 0.25], ["Zn", "8e", 0.2747, 0, 0], ["Si", "8g", 0.1187, 0.7962, 0.25], ["O", "4c", 0, 0.881, 0.25], ["O", "8g", 0.1929, 0.9663, 0.25], ["O", "16h", 0.1317, 0.3104, 0.5445]], "relaxed_in": "r²SCAN", "starting_structure": "a calculated one from the Materials Project"}, "ground_state": {"method": "r²SCAN", "program": "our DFT code", "energy_above_hull_meV_per_atom": 0, "magnetic_order": "none"}, "notes_on_the_results": {"notes": ["Aligned by the mean electrostatic potential, HSE06's valence-band top lies 0.90 eV below r²SCAN's, and its conduction-band bottom 0.37 eV above r²SCAN's, whose gap is 4.00 eV with the supercell's settings. Unless it is said below, a deep level stays put while those edges move, so its depth changes by that edge's shift.", "It isn't known whether the defect can turn negative.", "At a charge of +1, it has 4 O at 1.76 to 1.80 Å, where Zn had 4 O at 1.94 to 1.98 Å. At a charge of 0 the defect has the localised electron. 41% of its orbital is on one Zn, with 24% in all on three O nearby. The Zn's 4 bonds to O, of 1.93 to 2.08 Å, lengthen by between 0.09 and 0.30 Å.", "At a charge of −1 it or the atoms near it can rearrange, but the best such structure that was found misses being stable by 0.08 eV where it comes nearest: it has 4 O at 1.80 to 1.96 Å, where Zn had 4 O at 1.94 to 1.98 Å, and one O atom has moved 1.3 Å off its site.", "At a charge of −1 the extra electrons spread widely from each of the search's usual starting structures that settled in PBEsol, whose conduction band lies too low. So four distorted starting structures were relaxed again at a k-point where that band lies 0.88 eV higher. The lowest structure that kept those electrons localised was relaxed in r²SCAN at the usual k-point, and kept them there too.", "These further numbers aren't settled. The distortion that traps the electron costs 1.21 eV, so that its light would peak at 3.92 eV.", "At a charge of 0 the electron is loosely trapped. In our tests such ones came out up to 1.1 eV deeper than in HSE06, so that charge's energy and levels aren't settled.", "These numbers aren't settled, and are only for information. With the Fermi level at the valence-band top, the formation energy came out at 2.08 eV at a charge of 0. A localised carrier's energy is from an orbital of the distorted cell without it, and moves with its band edge from r²SCAN to HSE06. Counted from the valence-band top, the runs put the level (+1/0) at 5.14 eV.", "O₂ is taken as no richer than at 1000 K and 1 bar, and all else is at 0 K. With the Fermi level less than 3.05 eV above the valence-band top its energy is below zero, so it would form until it had pushed the Fermi level back.", "Only the nearest neighbours are listed, so longer bonds may be left out. HSE06 often makes so wide a gap too narrow, by a few tenths of an eV or, in the widest, by over 2 eV, so levels may lie further from one edge or both than is given, and one just inside the true gap may be missed. The edges' error also passes into the formation energies of charged states, and of those with a shallow or localised carrier.", "The remaining notes are on the crystal's structure and ground state.", "The crystal's relaxation began in space group Cmc2_1 with 24 atoms in the primitive cell, and ended within 0.03 Å of the higher symmetry of space group Cmcm."]}, "run_times": {"this_property": ["Our DFT code, r²SCAN single point (24 atoms, 36 k-points): 12 s on 4 vCPUs (AMD EPYC).", "Our DFT code, HSE06 single point with band energies (24 atoms, 3×3×3 k-mesh, bands at 1 k-point): 62 s on 16 vCPUs (AMD EPYC).", "Our DFT code, r²SCAN single point with band energies (24 atoms, 64 k-points, bands at 4 k-points): 19 s on 4 vCPUs (AMD EPYC).", "Our DFT code, r²SCAN DFPT Γ-point phonons, permittivity and Born charges with their ground state (24 atoms, 36 k-points, further k-points of its own for the field's response): 44 s on 16 vCPUs (AMD EPYC).", "pydefect, finite-size charge corrections, 12 runs: 2 to 6 s each on 4 vCPUs, summing to 39 s.", "Its runs, timed or not, include those on the perfect crystal, and any on an element, but not those behind its hull of competing phases."]}}